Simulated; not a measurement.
{"conductor": "CoSi2 (fluorite)", "boundary": "Σ9 (221)[1-10] symmetric tilt boundary", "disorientation_deg": 38.9, "guest": "S in place of Co", "series": ["The resistance that guests add to the Σ9 (221)[1-10] symmetric tilt boundary of CoSi2 (fluorite)", "The resistance that S adds to conductors' grain boundaries"], "method": "Landauer transmission at zero bias between two semi-infinite perfect crystals, from plane-wave PAW DFT in our DFT code, in r²SCAN, PBEsol and LAK (the meta-GGA of Lebeda, Aschebrock and Kümmel), all on one structure. The junction's potential comes from a slab of 166 atoms, with about 15 Å or more of each crystal, k-points that span 38 Å or more, a Gaussian smearing of 0.1 eV and no search for lower electronic states. Each crystal's potential comes from a bulk run of its own. The plane waves fade out smoothly around 510 eV in r²SCAN, 390 eV in PBEsol and 570 eV in LAK. The conductance per area, G, is averaged over the electrons' energies at 300 K, with the atoms at rest, and is summed over 435 inequivalent k-points in r²SCAN, which the program refined. With G₁ and G₂ the perfect crystals' ballistic conductances, the specific resistance is 1/G − (1/G₁ + 1/G₂)/2, a formula that takes the arriving electrons' directions to be randomised. 1 fΩ m² is 10⁻¹⁵ Ω m². Those sizes and methods are of the cell with 2.36 guests per nm². The clean boundary has the same cutoffs, in its own repeat.", "structure_found_by": "The clean boundary is flat, ordered and at 0 K. 718 trials on interatomic potentials, ranked by the learned potential PET-MAD, proposed its forms, at the crystal's own composition. r²SCAN relaxed the best in a periodic bicrystal, whose boundaries are about 12 Å apart, and this is the lowest that ended soundly, or the simplest that ties with it. It was then set between two perfect crystals at r²SCAN's lattice, which were held at the offset of that bicrystal's grains, and r²SCAN relaxed the 19 Å between them again, in a slab with about 7 Å or more of each. At 0.79 guests per nm², a learned potential proposed the guest's sites, r²SCAN relaxed 7 of them, and the lowest sound one was taken. Each denser cell starts from that site in a smaller repeat, with no new search, so it needn't be the lowest form at its coverage, and whether it would form wasn't calculated. Every cell was relaxed as a bicrystal with guests at one of its two boundaries, whose grains could part and slide, and then between perfect crystals as the clean one was. The guests are an ordered array, and not a random one. The dilute guest had no moment over 0.1 μB, so no cell has spin.", "tests": "On 15 ordered grain boundaries in 11 conductors, 25 Å of each crystal in the slab changed the resistance by at most 0.5%. Relaxing a region about 10 Å thicker around each of those boundaries changed its resistance by at most 2%. As a second code, SIESTA with TBtrans repeated 200 of our smaller ordered boundaries in PBEsol, on the same structures and by the same formula. Of those, 95 had a guest, and 183 were drawn at random. It gave no result on 2 more. Our DFT code's whole resistance differed from SIESTA's by a median 1.3%, and by at most 20%. In seven null tests, in which the guest was the host's own atom in a shaken supercell, the resistance came within 1.5% of the clean boundary's, and our margin for a real change is twice that. Without the refined run, what the guests add in the main method moved by a median 0.2% of the clean boundary's resistance, and by at most 3%, in 51 cells of 19 cases. A null test at copper's coherent twin was then 3.6% off, so without that run the margin is 7% at a boundary that reflects under a tenth.", "lab_check": "We found no usable measurement of what a known amount of an impurity adds to a boundary's resistance. On elemental metals' clean boundaries this method missed its lab check, as in earlier studies, since real polycrystals resisted up to several times as much.", "the_dilute_site": {"about": "In r²SCAN, PBEsol and RPBE, on r²SCAN's structures, scaled to each method's lattice, at a fixed length and at 0 K. A negative energy favours the boundary over the guest's lowest such site in the bulk. That form was also relaxed in a larger cell, of 324 sites, and these energies count from there. In 20 tests, twice the area moved such an energy by about 0.04 eV on average (3 to 6% of the mean size), and by 0.2 eV at most. The lab check above isn't of these energies.", "sort": "in place of Co", "distance_from_the_boundary's_plane_A": 0.13}, "by_coverage": [{"guests_per_nm2": 0.79, "guests'_spacing_along_their_rows_and_between_those_A": [11.3, 11.2], "doubts": ["Some of these results are doubtful; see the notes after them."], "results": {"r²SCAN": {"specific_resistance_fOhm_m2": 2.05, "conductance_per_fOhm_m2": 0.3043, "perfect_crystal's_ballistic_conductance_per_fOhm_m2": 0.812, "percent_of_channels_reflected": 62.5, "program's_estimate_of_the_k_sum's_error_in_the_conductance_percent": 0.5}, "PBEsol": {"specific_resistance_fOhm_m2": 1.96, "conductance_per_fOhm_m2": 0.3147, "perfect_crystal's_ballistic_conductance_per_fOhm_m2": 0.82, "percent_of_channels_reflected": 61.6, "program's_estimate_of_the_k_sum's_error_in_the_conductance_percent": 0.8}, "LAK": {"specific_resistance_fOhm_m2": 2.13, "conductance_per_fOhm_m2": 0.2969, "perfect_crystal's_ballistic_conductance_per_fOhm_m2": 0.806, "percent_of_channels_reflected": 63.2, "program's_estimate_of_the_k_sum's_error_in_the_conductance_percent": 0.5}}, "clean_boundary's_specific_resistance_fOhm_m2": {"r²SCAN": 1.98, "PBEsol": 1.9, "LAK": 2.05}, "added_resistance_fOhm_m2": {"r²SCAN": 0.07, "PBEsol": 0.06, "LAK": 0.07}, "added_as_percent_of_the_clean": {"r²SCAN": 4, "PBEsol": 3, "LAK": 4}, "agreement": "All 3 methods with a value have it raise the resistance, by 3% to 4%.", "in_r²SCAN": {"guest's_neighbours_within_1.25_times_its_shortest_bonds_A": {"Si": [2.19, 2.4, 2.4, 2.47], "Co": [2.35]}, "widening_over_the_clean_boundary_A": 0.04, "grains'_slide_from_the_start_A": 0.08, "largest_change_in_a_distance_under_3.5_A_from_the_start_A": 0.05, "guest's_Bader_charge_e": -1.39}, "notes_on_the_results": {"doubts": ["In r²SCAN and PBEsol and LAK this cell or the clean one lacks the second, refined self-consistent run, so their difference is less sure."]}}, {"guests_per_nm2": 2.36, "guests'_spacing_along_their_rows_and_between_those_A": [3.8, 11.3], "doubts": ["Some of these results are doubtful; see the notes after them."], "results": {"r²SCAN": {"specific_resistance_fOhm_m2": 2.88, "conductance_per_fOhm_m2": 0.2431, "perfect_crystal's_ballistic_conductance_per_fOhm_m2": 0.812, "percent_of_channels_reflected": 70.1, "program's_estimate_of_the_k_sum's_error_in_the_conductance_percent": 0.6}, "PBEsol": {"specific_resistance_fOhm_m2": 2.75, "conductance_per_fOhm_m2": 0.2521, "perfect_crystal's_ballistic_conductance_per_fOhm_m2": 0.819, "percent_of_channels_reflected": 69.2, "program's_estimate_of_the_k_sum's_error_in_the_conductance_percent": 0.6}, "LAK": {"specific_resistance_fOhm_m2": 2.94, "conductance_per_fOhm_m2": 0.2393, "perfect_crystal's_ballistic_conductance_per_fOhm_m2": 0.806, "percent_of_channels_reflected": 70.3, "program's_estimate_of_the_k_sum's_error_in_the_conductance_percent": 0.6}}, "clean_boundary's_specific_resistance_fOhm_m2": {"r²SCAN": 1.98, "PBEsol": 1.9, "LAK": 2.05}, "added_resistance_fOhm_m2": {"r²SCAN": 0.9, "PBEsol": 0.85, "LAK": 0.88}, "added_as_percent_of_the_clean": {"r²SCAN": 45, "PBEsol": 45, "LAK": 43}, "agreement": "All 3 methods with a value have it raise the resistance, by 43% to 45%.", "in_r²SCAN": {"guest's_neighbours_within_1.25_times_its_shortest_bonds_A": {"Si": [2.28, 2.33, 2.34, 2.54, 2.55, 2.81, 2.81]}, "widening_over_the_clean_boundary_A": 0.18, "grains'_slide_from_the_start_A": 0.17, "largest_change_in_a_distance_under_3.5_A_from_the_start_A": 0.97, "guest's_Bader_charge_e": -1.49}, "notes_on_the_results": {"doubts": ["From its start at the searched site the grains slid by 0.2 Å, and neighbours' distances changed by up to 1.0 Å. So the boundary has changed its form, and the added resistance includes that.", "In r²SCAN and PBEsol and LAK this cell or the clean one lacks the second, refined self-consistent run, so their difference is less sure."]}}], "the_boundary": {"about": "In r²SCAN, for the clean boundary in the periodic bicrystal. A bond joins unlike atoms within 2.88 Å. An atom is disturbed if its neighbours lie, as a root mean square, over a tenth of the shortest bond from their places in either grain.", "lattice_constants_A": [5.316, 5.316, 5.316], "energy_J_m2": 0.974, "excess_volume_A3_per_A2": 0.09, "repeat's_area_A2": 42.4, "the_boundary's_plane_is": "a glide plane", "disturbed_atoms_per_nm2": 51.9, "net_bonds_missing_per_nm2": 9.4, "shortest_distances_A": {"bicrystal": {"Co–Co": 2.78, "Co–Si": 2.17, "Si–Si": 2.36}, "bulk": {"Co–Co": 3.76, "Co–Si": 2.3, "Si–Si": 2.66}}}, "structure_at_2.36_guests_per_nm2": {"guest's_place_among_the_atoms_between_counted_from_0": 30, "repeat_in_the_plane_A": [[3.7587, 0.0, 0.0], [0.0, 11.276, 0.0]], "lower_crystal": {"fills_the_heights_below_A": 2.922, "vectors_A": [[-3.7587, 0.0, 0.0], [0.0, -11.276, 0.0], [1.8793, 3.1322, 0.8859]], "atoms_A": [["Co", 1.167, 1.903, -0.401], ["Si", 1.167, 1.277, 1.814], ["Si", 1.167, 0.024, 6.244]]}, "atoms_between_A": [["Co", 1.167, 3.158, 3.142], ["Si", 3.047, 1.907, 3.592], ["Si", 1.168, 7.543, 3.593], ["Co", 3.047, 6.279, 4.03], ["Si", 1.168, 5.027, 4.501], ["Si", 3.047, 10.702, 4.479], ["Co", 1.168, 9.449, 4.903], ["Si", 3.047, 8.177, 5.323], ["Si", 1.168, 2.541, 5.354], ["Co", 3.047, 1.309, 5.832], ["Si", 1.168, 0.041, 6.236], ["Si", 3.048, 5.646, 6.24], ["Co", 1.169, 4.376, 6.748], ["Si", 1.169, 8.805, 7.081], ["Si", 3.048, 3.143, 7.214], ["Co", 3.048, 7.555, 7.53], ["Si", 1.169, 6.315, 7.989], ["Si", 3.048, 0.677, 8.019], ["Co", 1.169, 10.701, 8.476], ["Si", 3.048, 9.421, 8.813], ["Si", 1.169, 3.788, 8.936], ["Co", 3.049, 2.473, 9.609], ["Si", 3.048, 6.983, 9.716], ["Si", 1.17, 1.27, 9.742], ["Co", 1.169, 5.72, 10.197], ["Si", 3.048, 4.571, 10.463], ["Si", 1.17, 9.849, 10.491], ["Co", 3.049, 8.844, 11.122], ["Si", 1.17, 7.587, 11.437], ["Si", 3.051, 2.569, 11.844], ["S", 1.172, 0.499, 12.166], ["Si", 3.051, 10.438, 12.529], ["Si", 3.054, 4.954, 12.82], ["Co", 1.174, 6.157, 13.089], ["Si", 3.053, 7.524, 13.325], ["Co", 3.054, 3.019, 14.0], ["Si", 1.175, 1.813, 14.03], ["Si", 1.175, 4.372, 14.504], ["Si", 3.055, 10.252, 14.833], ["Si", 1.175, 6.897, 15.215], ["Co", 1.175, 0.107, 15.482], ["Co", 3.054, 8.125, 15.599], ["Si", 3.054, 1.364, 15.652], ["Si", 1.175, 9.264, 16.191], ["Si", 3.055, 3.89, 16.27], ["Co", 1.176, 5.128, 16.668], ["Si", 3.055, 6.387, 17.12], ["Si", 1.176, 1.001, 17.458], ["Co", 3.055, 2.168, 17.771], ["Si", 3.055, 8.878, 17.931], ["Si", 1.176, 3.402, 18.148], ["Co", 1.176, 10.185, 18.316], ["Si", 1.176, 5.839, 18.903], ["Si", 3.055, 0.156, 18.965], ["Co", 3.056, 7.098, 19.338], ["Si", 1.176, 8.353, 19.786], ["Si", 3.056, 2.75, 19.947], ["Co", 1.177, 4.0, 20.326], ["Si", 3.056, 5.253, 20.716], ["Si", 1.177, 10.818, 20.656], ["Co", 3.056, 0.792, 21.152], ["Si", 1.177, 2.066, 21.617], ["Si", 3.057, 7.715, 21.579], ["Co", 1.177, 8.972, 22.016]], "upper_crystal": {"fills_the_heights_above_A": 22.273, "vectors_A": [[3.7587, 0.0, 0.0], [0.0, 11.276, 0.0], [-1.8793, -3.1322, 0.8859]], "atoms_A": [["Co", 3.057, 9.6, 12.306], ["Si", 3.057, 10.227, 14.521], ["Si", 3.057, 11.48, 18.951]]}}, "notes_on_the_results": {"doubts": ["In r²SCAN the guest hardly binds to this boundary, if at all, so it wouldn't gather there. Its site lies 0.1 Å from the plane."]}, "run_times": ["r²SCAN relaxation between two leads, in our DFT code (112 atoms): 14 s on one H200.", "r²SCAN relaxation of a bicrystal and its third vector, in our DFT code, 4 runs (84 to 252 atoms): 21 to 377 s each on 32 vCPUs (AMD EPYC, Intel Xeon).", "r²SCAN relaxation between two leads, in our DFT code, 2 runs (112 to 336 atoms): 194 to 1,390 s each on 32 vCPUs (AMD EPYC 9755, Intel Xeon).", "r²SCAN transmission in our DFT code (498 atoms): 679 s on one H100.", "PBEsol transmission in our DFT code (498 atoms): 469 s on one H100.", "LAK transmission in our DFT code (498 atoms): 2,900 s on one H100.", "r²SCAN transmission in our DFT code, 2 runs (166 atoms): 601 to 2,830 s each on 32 vCPUs (AMD EPYC, AMD EPYC 9755).", "PBEsol transmission in our DFT code, 2 runs (166 atoms): 868 to 2,727 s each on 32 vCPUs (AMD EPYC 9755).", "LAK transmission in our DFT code, 2 runs (166 atoms): 1,229 to 2,769 s each on 32 vCPUs (AMD EPYC 9755)."]}